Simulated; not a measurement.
{"material": "Pnnm CuSe₂(010) on Fm-3m LuS(100)", "family": "joints between two conductors", "design": {"substrate": "LuS", "film": "CuSe2", "fit": 1}, "method": "One abrupt interface between two stoichiometric slabs in vacuum, at 0 K, with the film strained to the substrate. Indices are on the axes of each space group's standard setting. Each crystal was relaxed beforehand in r²SCAN+rVV10 in VASP. The learned potential PET-MAD ranked its faces and endings, and with D3 chose the arrangement, and but for magnetic metals and some other magnets set the film's thinning and inner displacements and each slab's far face, which DFT holds as they are. r²SCAN+rVV10 in our DFT code (PAW, 480 eV, dipole correction) relaxed up to 6 Å on each side of the interface, and the same atoms of each slab alone, for up to three pairs of endings. The values are those of the pair with the highest work of separation less the cost of its two cuts, which is the potential's less what the bare slabs gain in DFT.", "check_against_measurements": {"summary": "The works were compared with published values for 30 pairs. The 6 pairs of solid elements, whose values rest on estimated surface energies, were 0.27 J/m² off (root mean square), but the 24 of a metal on a carbide, nitride or boride, mostly measured as liquid drops and then raised by 28% (the median by which the solid metals' calculated surface energies exceed their liquids' measured surface tensions), were 1.3 J/m² too high on average, and their differences hardly beat predicting none (1.15 against 1.26 J/m²). The work functions of 41 faces, nearly all of elements, were 0.31 eV off, and 0.11 eV too low on average. Works between other compounds, and the distance, are unchecked. About a fifth of the library was added after this comparison: most of its magnets, ordered alloys and semimetals, every crystal of over 24 atoms, and those with Pr, Nd or a noble gas.", "properties": {"work of separation": {"bar": "missed, with an error in a change of 1.18 J/m², against a bar of 0.45 and 1.44 for predicting no change", "least_change_taken_as_resolved": "1.45 J/m²"}, "contact potential": {"bar": "missed, with an error in a change of 0.41 eV, against a bar of 0.30 and 0.82 for predicting no change", "least_change_taken_as_resolved": "0.45 eV"}}}, "known_limit": "Where our DFT code holds a lanthanide's 4f shell in the core, it uses pslibrary's PAW files with an added f projector. That projector was set by agreement with VASP, so a repeat in VASP isn't wholly independent.", "warnings": ["The 4f electrons of Lu are held in the core, as for a trivalent atom, by pslibrary's PAW files with an added f projector that was set by agreement with VASP.", "Nothing tests how far the two crystals would react in time, or whether this interface could be grown. Other faces, endings or oxygen contents can give very different values."], "caution": "Some of these results are doubtful; see the notes after them.", "substrate": {"formula": "LuS", "space_group": "Fm-3m", "lattice_lengths_A": [5.339, 5.339, 5.339], "face": "(100)", "cells_in_the_ending": 1, "outer_planes_before_relaxing": "LuS, LuS at 2.7 Å", "on_the_relaxed_bare_face": "each element's outermost atom lies at a depth of 0.0 Å for S and 0.4 Å for Lu", "bare_work_function_eV": 2.41}, "film": {"formula": "CuSe2", "space_group": "Pnnm", "lattice_lengths_A": [5.006, 6.195, 3.737], "face": "(010)", "cells_in_the_ending": 1, "outer_planes_before_relaxing": "Se, Cu at 0.7 Å, Se at 1.4 Å", "on_the_relaxed_bare_face": "each element's outermost atom lies at a depth of 0.0 Å for Se and 0.9 Å for Cu", "note": "The lattice lengths are the unstrained crystal's, and the bare levels the strained film's.", "bare_work_function_eV": 5.28}, "fit": "3 cells of CuSe₂(010) on 4 of LuS(100), with [001] along [011], in 57.0 Å² and 76 atoms; the film is strained by +1.0% and +0.6% in the plane and −0.8% along its normal", "values": {"work_of_separation_J_per_m2": 2.77, "shortest_distance_across_A": 2.61, "contact_potential_eV": 2.87}, "standard_errors": {}, "definitions": {"work_of_separation_J_per_m2": "The energy to part the interface into two relaxed slabs, with the film still strained.", "shortest_distance_across_A": "The shortest distance between an atom of the substrate and one of the film.", "contact_potential_eV": "The film's work function less the substrate's, on the bare faces that join."}, "search": ["the learned potential PET-MAD, with D3's dispersion, relaxed 32 placings, and has a work of separation of 2.25 J/m² for this one", "LuS ends, before relaxing and in one cell of its face, in LuS, LuS at 2.7 Å", "CuSe₂ ends, before relaxing and in one cell of its face, in Se, Cu at 0.7 Å, Se at 1.4 Å"], "other_endings": [], "bonding": "shortest distance across 2.61 Å (Se–Lu, the film's atom first); contacts within 1.17 times their covalent radii and 0.7 Å of both atoms' shortest: Se–Lu 19.3 per nm² at 2.61–2.85 Å, Cu–Lu 5.3 per nm² at 3.04–3.19 Å", "structure": {"cell_A": [[3.776, 0.0, 0.0], [0.0, 15.102, 0.0], [0.0, 0.0, 38.4]], "symbols": "Lu S Lu S Lu S Lu S Lu S Lu S Lu S Lu S Lu S Lu S Lu S Lu S Lu S Lu S Lu S Lu S Lu S Lu S Lu S Lu S Se Cu Se Se Cu Se Se Cu Se Se Cu Se Se Cu Se Se Cu Se Se Cu Se Se Cu Se Se Cu Se Se Cu Se Se Cu Se Se Cu Se", "substrate_atoms": 40, "positions_from_the_learned_potential_A": [[0.0, 15.1, 7.11], [1.89, 1.89, 6.79], [1.89, 1.89, 9.61], [3.78, 0.0, 9.67], [0.0, 0.0, 12.31], [1.89, 1.89, 12.31], [1.89, 1.91, 14.97], [3.77, 0.02, 15.05], [3.63, 0.17, 18.36], [1.89, 2.11, 17.61], [0.0, 3.77, 7.11], [1.89, 5.66, 6.79], [1.89, 5.66, 9.61], [3.78, 3.78, 9.67], [0.0, 3.78, 12.31], [1.89, 5.66, 12.31], [1.9, 5.66, 15.03], [0.01, 3.8, 15.05], [0.13, 4.04, 18.37], [1.97, 5.83, 17.67], [0.0, 7.55, 7.11], [1.89, 9.44, 6.79], [1.89, 9.44, 9.61], [3.78, 7.55, 9.67], [0.0, 7.55, 12.31], [1.89, 9.44, 12.31], [1.88, 9.35, 15.44], [0.0, 7.51, 14.89], [1.82, 8.13, 19.29], [3.72, 9.09, 17.49], [0.0, 11.32, 7.11], [1.89, 13.21, 6.79], [1.89, 13.21, 9.61], [3.78, 11.33, 9.67], [0.0, 11.33, 12.31], [1.89, 13.21, 12.31], [1.89, 13.22, 14.93], [3.77, 11.29, 15.03], [3.73, 11.54, 18.3], [1.85, 13.32, 17.51], [1.24, 7.32, 31.61], [3.13, 8.68, 30.71], [1.24, 10.36, 30.35], [3.12, 7.75, 28.45], [1.24, 11.22, 27.83], [3.13, 9.67, 27.1], [1.3, 7.19, 25.26], [3.18, 8.77, 24.82], [1.29, 10.19, 24.0], [3.7, 7.62, 21.14], [1.39, 11.77, 22.25], [1.84, 10.81, 20.07], [1.24, 2.29, 31.61], [3.13, 3.65, 30.71], [1.24, 5.33, 30.35], [3.12, 2.72, 28.45], [1.24, 6.19, 27.83], [3.13, 4.63, 27.1], [1.14, 2.18, 25.45], [3.12, 3.73, 24.62], [1.36, 5.32, 23.86], [2.95, 2.67, 22.28], [1.76, 6.19, 21.67], [2.19, 4.18, 20.47], [1.24, 12.36, 31.61], [3.13, 13.72, 30.71], [1.24, 0.29, 30.35], [3.12, 12.79, 28.45], [1.24, 1.16, 27.83], [3.13, 14.7, 27.1], [1.32, 12.07, 25.5], [3.16, 13.69, 24.84], [1.08, 0.28, 24.09], [3.28, 13.08, 22.52], [1.03, 1.29, 21.96], [1.67, 14.94, 20.25]], "relaxed_positions_A": [[0.0, 15.1, 7.11], [1.89, 1.89, 6.79], [1.89, 1.89, 9.61], [3.78, 0.0, 9.67], [0.0, 0.0, 12.31], [1.89, 1.89, 12.31], [1.97, 1.93, 14.95], [3.87, 0.01, 14.99], [4.06, 0.07, 17.77], [2.11, 2.07, 17.59], [0.0, 3.77, 7.11], [1.89, 5.66, 6.79], [1.89, 5.66, 9.61], [3.78, 3.78, 9.67], [0.0, 3.78, 12.31], [1.89, 5.66, 12.31], [1.93, 5.66, 15.12], [0.06, 3.81, 15.02], [0.17, 3.98, 18.5], [1.98, 5.76, 17.73], [0.0, 7.55, 7.11], [1.89, 9.44, 6.79], [1.89, 9.44, 9.61], [3.78, 7.55, 9.67], [0.0, 7.55, 12.31], [1.89, 9.44, 12.31], [1.82, 9.36, 15.86], [0.01, 7.56, 14.9], [1.69, 8.26, 19.48], [3.61, 9.07, 17.69], [0.0, 11.32, 7.11], [1.89, 13.21, 6.79], [1.89, 13.21, 9.61], [3.78, 11.33, 9.67], [0.0, 11.33, 12.31], [1.89, 13.21, 12.31], [1.97, 13.2, 15.02], [3.81, 11.24, 14.97], [2.87, 12.82, 20.27], [2.21, 13.33, 17.55], [1.12, 7.29, 31.9], [3.01, 8.65, 31.0], [1.12, 10.33, 30.64], [3.0, 7.72, 28.74], [1.12, 11.19, 28.12], [3.01, 9.63, 27.39], [1.19, 7.17, 25.38], [3.06, 8.74, 25.06], [1.16, 10.17, 24.31], [3.56, 7.54, 21.28], [1.1, 11.54, 22.39], [1.04, 10.88, 20.11], [1.12, 2.25, 31.9], [3.01, 3.61, 31.0], [1.12, 5.29, 30.64], [3.0, 2.69, 28.74], [1.12, 6.16, 28.12], [3.01, 4.6, 27.39], [1.05, 2.18, 25.63], [3.03, 3.69, 24.85], [1.26, 5.23, 24.03], [2.73, 2.58, 22.39], [1.65, 6.11, 21.81], [2.15, 4.1, 20.56], [1.12, 12.32, 31.9], [3.01, 13.68, 31.0], [1.12, 0.26, 30.64], [3.0, 12.75, 28.74], [1.12, 1.12, 28.12], [3.01, 14.67, 27.39], [1.16, 12.06, 25.79], [2.96, 13.69, 25.15], [0.95, 0.2, 24.36], [2.98, 12.9, 22.87], [0.83, 1.18, 22.22], [0.94, 14.91, 20.29]], "largest_force_eV_per_A": 0.032}, "notes_on_the_results": {"warnings": ["The joined cell has rearranged, moving an atom of Lu in LuS by 3.2 Å and an atom of Se in CuSe₂ by 2.6 Å, and another search could end elsewhere.", "The crystals have begun to react or mix, and the values include that. These atoms have lost at least half of their shortest bonds to their own crystal, and are bonded to the other: 1 Lu of LuS (from S to Se) and 3 Se of CuSe₂ (from Cu to Lu)."]}, "run_times": ["structure search with the learned potential PET-MAD and D3 (76 atoms): 182 s on 16 vCPUs (AMD EPYC).", "r²SCAN+rVV10 relaxation of a slab in our DFT code, 2 runs (40 to 76 atoms): 74 to 2,019 s each on 16 vCPUs (AMD EPYC, Intel Xeon).", "r²SCAN+rVV10 single point of a slab in our DFT code, 2 runs (40 to 76 atoms): 61 to 673 s each on 16 vCPUs (AMD EPYC, Intel Xeon).", "r²SCAN+rVV10 relaxation of a slab in our DFT code (36 atoms): 162 s on 16 vCPUs (Intel Xeon).", "r²SCAN+rVV10 single point of a slab in our DFT code (36 atoms): 97 s on 16 vCPUs (Intel Xeon)."]}